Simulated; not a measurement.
{"material": "amorphous CaO on GaSb", "family": "amorphous insulators on silicon, germanium and other cubic channels", "design": {"channel": "GaSb", "host": "Ca", "guest": null, "share": 0.1, "nitrogen": 0}, "what": "one periodic stack of amorphous CaO and GaSb(001), with two interfaces", "formula": "Ca84Ga48O96Sb40", "method": "A stack is periodic, with two abrupt interfaces on GaSb(001), and has no native oxide, interlayer, hydrogen or fixed charge. Both of the channel's faces end in Ga. The insulator has just enough extra anions to take the electrons of the faces' cut bonds. The insulator was melted and quenched between the faces by the learned potential PET-MAD, with every mass set to 25 u, under restraints that keep the channel whole, its back bonds free of anions, the anions apart and the film unpolarised. Then r²SCAN relaxed it for up to about eight steps at one k-point, with the channel's inner planes held, and lined up the two sides by the potentials at their atoms. The insulator's edges are medians over 6 cells of the glass alone, which PET-MAD quenched and r²SCAN relaxed. They are from PBE0 with 1/ε∞ of exact exchange, in one snapshot of PET-MAD's zero-point and 300 K vibrations. The channel's edges are HSE06's at r²SCAN's lattice, with the valence edge raised as spin–orbit coupling raises r²SCAN's. The code is our DFT code, but for the channel's lattice and spin–orbit shift and the glass's ε∞, which are VASP's.", "check_against_measurements": {"summary": "This method failed its check, against internal photoemission from one group on 12 channels and photoemission from seven groups on silicon. Between channels, a change in the insulator's conduction edge over the channel's valence edge was 0.68 eV off (root mean square), where 0.5 was allowed and predicting no change gives 0.70. A change of insulator was 0.69 eV off for electrons, against 0.64, and 0.87 for holes, against 0.92. Without silica, both were about twice as far off as predicting no change. Against internal photoemission, the conduction edges of insulators other than silica lay 0.5 eV too low on silicon, on average, and 0.5 eV too high on germanium. Barriers for holes were 0.7 eV too high on average, and Al₂O₃'s and HfO₂'s on silicon 0.9 to 2.3 eV too high. Nine of the alloy channels weren't compared, SiGe among them. The channel's gap, which the barrier for electrons subtracts, is unchecked, as are the density, the permittivity and the bonds.", "properties": {}}, "caveats": ["The potential feels no long-range field, and it sets where the ions near the interface end up, and so the interface's dipole. Melting eight pairs again in r²SCAN moved their mean barriers by up to 0.7 eV, and the standard errors leave that out.", "A stack has a gap if r²SCAN gives it over 0.3 eV at its one k-point. The others are averaged in, and the mean is unsound if they are the majority.", "By our own rule, a cell is partly crystallised if its cations' strongest Bragg peak is over half a perfect crystal's. Glassy ones have 0.15 to 0.4 of it, and some lie between.", "The hybrid's gaps of these glasses can miss those of real films by about 2 eV either way. Silica's is 9.9 eV against a measured 8.9 (Afanas'ev and Stesmans, 2000)."], "this_stack": {"electron_barrier_ev": 1.568, "hole_barrier_ev": 2.684, "r2scan_gap_at_one_k_point_ev": 1.042}, "mean_of_all_stacks": {"electron_barrier_ev": 1.377, "hole_barrier_ev": 2.875, "percent_with_a_gap": 100.0}, "partly_crystallised": false, "strongest_bragg_peak_of_the_cations": 0.15, "mean_atom_of_the_channel_faces": {"bonds_to_insulator_anions": 2.0, "bonds_to_insulator_cations": 0.188, "bonds_along_the_face": 0.0, "share_with_under_four_bonds": 0.062}, "largest_force_left_ev_angstrom": 0.347, "quench_ps": 13.8, "structure_from_learned_potential": {"lattice_angstrom": [[12.272, 0.0, 0.0], [0.0, 12.272, 0.0], [0.0, 0.0, 40.707]], "sites_fractional": [["Ga", 0.9705, 0.9858, 0.3784], ["Ga", 0.2947, 0.2757, 0.374], ["Ga", 0.0359, 0.5136, 0.3805], ["Ga", 0.2426, 0.7211, 0.3799], ["Ga", 0.5415, 0.0401, 0.3803], ["Ga", 0.7196, 0.2656, 0.3848], ["Ga", 0.4746, 0.5013, 0.3784], ["Ga", 0.7784, 0.7736, 0.376], ["Sb", 0.1326, 0.3729, 0.3391], ["Sb", 0.3898, 0.1235, 0.3404], ["Sb", 0.1275, 0.8764, 0.3455], ["Sb", 0.3758, 0.6329, 0.3366], ["Sb", 0.6191, 0.3873, 0.3412], ["Sb", 0.8669, 0.1385, 0.3419], ["Sb", 0.6346, 0.8849, 0.339], ["Sb", 0.8859, 0.6208, 0.3429], ["Ga", 0.999, 0.2496, 0.3027], ["Ga", 0.2496, 0.9986, 0.3039], ["Ga", 0.0048, 0.753, 0.3037], ["Ga", 0.251, 0.5016, 0.301], ["Ga", 0.5043, 0.2546, 0.3017], ["Ga", 0.7573, 0.0086, 0.3014], ["Ga", 0.5066, 0.758, 0.3015], ["Ga", 0.7537, 0.5022, 0.3031], ["Sb", 0.125, 0.125, 0.2638], ["Sb", 0.375, 0.375, 0.2638], ["Sb", 0.125, 0.625, 0.2638], ["Sb", 0.375, 0.875, 0.2638], ["Sb", 0.625, 0.125, 0.2638], ["Sb", 0.875, 0.375, 0.2638], ["Sb", 0.625, 0.625, 0.2638], ["Sb", 0.875, 0.875, 0.2638], ["Ga", 0.0, 0.0, 0.2261], ["Ga", 0.25, 0.25, 0.2261], ["Ga", 0.0, 0.5, 0.2261], ["Ga", 0.25, 0.75, 0.2261], ["Ga", 0.5, 0.0, 0.2261], ["Ga", 0.75, 0.25, 0.2261], ["Ga", 0.5, 0.5, 0.2261], ["Ga", 0.75, 0.75, 0.2261], ["Sb", 0.125, 0.375, 0.1884], ["Sb", 0.375, 0.125, 0.1884], ["Sb", 0.125, 0.875, 0.1884], ["Sb", 0.375, 0.625, 0.1884], ["Sb", 0.625, 0.375, 0.1884], ["Sb", 0.875, 0.125, 0.1884], ["Sb", 0.625, 0.875, 0.1884], ["Sb", 0.875, 0.625, 0.1884], ["Ga", 0.0, 0.25, 0.1507], ["Ga", 0.25, 0.0, 0.1507], ["Ga", 0.0, 0.75, 0.1507], ["Ga", 0.25, 0.5, 0.1507], ["Ga", 0.5, 0.25, 0.1507], ["Ga", 0.75, 0.0, 0.1507], ["Ga", 0.5, 0.75, 0.1507], ["Ga", 0.75, 0.5, 0.1507], ["Sb", 0.125, 0.125, 0.1131], ["Sb", 0.375, 0.375, 0.1131], ["Sb", 0.125, 0.625, 0.1131], ["Sb", 0.375, 0.875, 0.1131], ["Sb", 0.625, 0.125, 0.1131], ["Sb", 0.875, 0.375, 0.1131], ["Sb", 0.625, 0.625, 0.1131], ["Sb", 0.875, 0.875, 0.1131], ["Ga", 0.9997, 0.0031, 0.0737], ["Ga", 0.2466, 0.2493, 0.0766], ["Ga", 0.9916, 0.5098, 0.0746], ["Ga", 0.2517, 0.7492, 0.0738], ["Ga", 0.5114, 0.993, 0.0757], ["Ga", 0.7496, 0.248, 0.075], ["Ga", 0.5056, 0.5002, 0.0745], ["Ga", 0.7464, 0.7499, 0.0737], ["Sb", 0.1263, 0.3832, 0.0405], ["Sb", 0.3818, 0.1213, 0.0422], ["Sb", 0.1283, 0.8804, 0.0355], ["Sb", 0.3955, 0.6373, 0.0367], ["Sb", 0.6306, 0.3724, 0.0357], ["Sb", 0.8684, 0.1267, 0.0349], ["Sb", 0.6351, 0.8819, 0.0319], ["Sb", 0.8552, 0.6194, 0.0337], ["Ga", 0.9756, 0.2827, 0.003], ["Ga", 0.2968, 0.9813, 0.0014], ["Ga", 0.9648, 0.7757, 0.0034], ["Ga", 0.2897, 0.4821, 0.0071], ["Ga", 0.4833, 0.2569, 0.0033], ["Ga", 0.7819, 0.9796, 0.9892], ["Ga", 0.4918, 0.7854, 0.992], ["Ga", 0.76, 0.4529, 0.9876], ["Ca", 0.8345, 0.9, 0.7676], ["O", 0.2366, 0.6609, 0.598], ["Ca", 0.4436, 0.7673, 0.7116], ["O", 0.3916, 0.6351, 0.5165], ["O", 0.3778, 0.3677, 0.9921], ["Ca", 0.2865, 0.4873, 0.6156], ["O", 0.7666, 0.3523, 0.4183], ["Ca", 0.6462, 0.19, 0.6547], ["O", 0.1114, 0.6692, 0.822], ["Ca", 0.6283, 0.8997, 0.913], ["O", 0.2149, 0.5265, 0.971], ["O", 0.8246, 0.5648, 0.4643], ["O", 0.7349, 0.1565, 0.7015], ["Ca", 0.2201, 0.6438, 0.5396], ["Ca", 0.7322, 0.368, 0.696], ["O", 0.507, 0.0919, 0.6356], ["Ca", 0.0744, 0.9711, 0.7661], ["Ca", 0.1571, 0.4136, 0.4957], ["O", 0.629, 0.0273, 0.8683], ["Ca", 0.7803, 0.1747, 0.7624], ["Ca", 0.8965, 0.4016, 0.4564], ["O", 0.6053, 0.7581, 0.8797], ["O", 0.2993, 0.0919, 0.8742], ["O", 0.1621, 0.9737, 0.4509], ["Ca", 0.5007, 0.3927, 0.9437], ["Ca", 0.0965, 0.0264, 0.9564], ["Ca", 0.4003, 0.24, 0.6482], ["Ca", 0.3007, 0.2602, 0.5625], ["Ca", 0.7069, 0.6926, 0.8343], ["Ca", 0.4374, 0.6336, 0.7774], ["O", 0.0149, 0.0681, 0.9079], ["Ca", 0.428, 0.4909, 0.6872], ["O", 0.5829, 0.7244, 0.7933], ["Ca", 0.1566, 0.742, 0.7373], ["O", 0.7073, 0.7159, 0.4118], ["O", 0.3165, 0.445, 0.4673], ["O", 0.5536, 0.3089, 0.8974], ["Ca", 0.4634, 0.1115, 0.5203], ["Ca", 0.9208, 0.1753, 0.7009], ["O", 0.391, 0.9538, 0.8069], ["Ca", 0.2712, 0.4793, 0.9142], ["O", 0.4555, 0.5569, 0.6371], ["Ca", 0.0685, 0.4119, 0.5677], ["O", 0.4976, 0.9271, 0.731], ["O", 0.3495, 0.0776, 0.5617], ["Ca", 0.1598, 0.8521, 0.6657], ["O", 0.9074, 0.8957, 0.9793], ["O", 0.9333, 0.0728, 0.7502], ["Ca", 0.1965, 0.714, 0.9634], ["O", 0.1868, 0.9605, 0.6241], ["Ca", 0.9845, 0.6135, 0.7835], ["O", 0.5385, 0.7652, 0.9505], ["O", 0.3695, 0.4004, 0.3871], ["Ca", 0.0478, 0.2349, 0.7835], ["Ca", 0.7006, 0.5323, 0.4225], ["O", 0.2378, 0.8439, 0.5275], ["O", 0.3189, 0.8174, 0.874], ["O", 0.5499, 0.9553, 0.529], ["Ca", 0.1345, 0.3142, 0.6735], ["O", 0.3531, 0.851, 0.9847], ["Ca", 0.1724, 0.1139, 0.7131], ["O", 0.0224, 0.6731, 0.5539], ["O", 0.0449, 0.2046, 0.9704], ["O", 0.842, 0.2075, 0.8147], ["Ca", 0.4766, 0.4304, 0.8637], ["Ca", 0.0364, 0.5213, 0.956], ["O", 0.1459, 0.6143, 0.3951], ["Ca", 0.0518, 0.827, 0.5239], ["O", 0.0305, 0.4627, 0.4237], ["Ca", 0.2468, 0.0811, 0.8182], ["Ca", 0.3858, 0.1486, 0.9252], ["O", 0.2334, 0.4463, 0.5478], ["O", 0.8137, 0.8647, 0.8207], ["O", 0.5163, 0.5685, 0.4169], ["Ca", 0.3967, 0.4563, 0.5198], ["O", 0.514, 0.602, 0.7267], ["O", 0.1108, 0.2354, 0.5733], ["Ca", 0.7749, 0.0227, 0.4169], ["O", 0.1663, 0.9228, 0.7183], ["O", 0.4449, 0.5419, 0.9079], ["O", 0.9167, 0.4184, 0.6831], ["O", 0.8716, 0.8779, 0.3935], ["O", 0.398, 0.3417, 0.6038], ["O", 0.2457, 0.1662, 0.6645], ["Ca", 0.2247, 0.2569, 0.9749], ["Ca", 0.9723, 0.9513, 0.4642], ["Ca", 0.4466, 0.9837, 0.8616], ["O", 0.0703, 0.265, 0.7236], ["O", 0.2849, 0.4115, 0.8604], ["Ca", 0.9912, 0.8196, 0.8259], ["O", 0.2118, 0.0995, 0.7653], ["O", 0.6424, 0.1404, 0.3977], ["O", 0.98, 0.3899, 0.5143], ["O", 0.2407, 0.2518, 0.4153], ["O", 0.9599, 0.7726, 0.4778], ["Ca", 0.1182, 0.1398, 0.4353], ["Ca", 0.342, 0.2486, 0.4659], ["O", 0.7279, 0.3386, 0.6357], ["Ca", 0.8897, 0.1562, 0.9382], ["O", 0.4789, 0.9979, 0.9173], ["O", 0.1373, 0.9324, 0.8195], ["Ca", 0.5605, 0.4193, 0.6224], ["Ca", 0.0551, 0.6565, 0.4454], ["Ca", 0.2277, 0.4434, 0.4203], ["Ca", 0.6073, 0.6249, 0.9175], ["O", 0.9957, 0.8016, 0.762], ["Ca", 0.2648, 0.9213, 0.5766], ["O", 0.7582, 0.9369, 0.4619], ["Ca", 0.9084, 0.3537, 0.6334], ["O", 0.3513, 0.6149, 0.8241], ["O", 0.2738, 0.2997, 0.9265], ["Ca", 0.1995, 0.5052, 0.8227], ["Ca", 0.3833, 0.6305, 0.4609], ["Ca", 0.9415, 0.1812, 0.8606], ["O", 0.0219, 0.8228, 0.8776], ["O", 0.0355, 0.5989, 0.7283], ["Ca", 0.9786, 0.8242, 0.9278], ["Ca", 0.2166, 0.0226, 0.501], ["O", 0.5181, 0.2191, 0.9617], ["O", 0.1034, 0.1966, 0.835], ["Ca", 0.9498, 0.5851, 0.5109], ["Ca", 0.4437, 0.6856, 0.8663], ["Ca", 0.2133, 0.2548, 0.8758], ["O", 0.4195, 0.8759, 0.6011], ["O", 0.3212, 0.7649, 0.7585], ["O", 0.9591, 0.0641, 0.4181], ["Ca", 0.3363, 0.9245, 0.4385], ["Ca", 0.7182, 0.3912, 0.8963], ["O", 0.689, 0.0176, 0.7735], ["O", 0.338, 0.8086, 0.6703], ["Ca", 0.0677, 0.5463, 0.6738], ["Ca", 0.5223, 0.7628, 0.4116], ["O", 0.6849, 0.477, 0.9492], ["O", 0.0323, 0.7224, 0.6639], ["Ca", 0.3848, 0.7185, 0.6242], ["O", 0.896, 0.389, 0.9785], ["Ca", 0.7445, 0.0338, 0.8288], ["O", 0.0478, 0.4788, 0.619], ["O", 0.161, 0.8675, 0.9338], ["O", 0.6504, 0.5228, 0.8647], ["O", 0.8095, 0.2352, 0.8979], ["O", 0.0168, 0.6967, 0.9681], ["Ca", 0.1213, 0.1274, 0.6197], ["Ca", 0.8276, 0.4073, 0.8002], ["Ca", 0.2721, 0.7985, 0.8155], ["O", 0.8048, 0.5921, 0.7909], ["Ca", 0.9237, 0.7398, 0.7097], ["O", 0.1198, 0.5916, 0.49], ["Ca", 0.788, 0.7566, 0.4609], ["O", 0.3879, 0.0589, 0.4749], ["Ca", 0.5761, 0.9526, 0.4719], ["Ca", 0.5513, 0.9009, 0.7851], ["O", 0.128, 0.592, 0.9145], ["Ca", 0.1562, 0.7083, 0.8764], ["O", 0.1628, 0.216, 0.486], ["Ca", 0.1411, 0.9675, 0.8788], ["O", 0.4115, 0.2804, 0.5168], ["Ca", 0.3654, 0.9765, 0.6466], ["O", 0.0323, 0.0111, 0.5143], ["Ca", 0.6354, 0.1469, 0.911], ["Ca", 0.6836, 0.6587, 0.7526], ["O", 0.269, 0.0719, 0.9657], ["Ca", 0.3536, 0.88, 0.928], ["O", 0.3224, 0.7501, 0.4166], ["O", 0.9987, 0.202, 0.6522], ["Ca", 0.6627, 0.9837, 0.7183], ["O", 0.5345, 0.3408, 0.6736], ["O", 0.511, 0.9518, 0.4146], ["O", 0.8038, 0.3525, 0.7479], ["O", 0.244, 0.4608, 0.6712], ["Ca", 0.0591, 0.6638, 0.6067], ["Ca", 0.0322, 0.1928, 0.5246], ["O", 0.7462, 0.0302, 0.9483], ["Ca", 0.5148, 0.0055, 0.5832], ["Ca", 0.3308, 0.956, 0.7522], ["Ca", 0.974, 0.4204, 0.7348], ["Ca", 0.43, 0.8109, 0.5198], ["O", 0.0142, 0.4253, 0.7912], ["O", 0.4807, 0.7967, 0.4659], ["O", 0.7579, 0.8091, 0.7257]]}, "structure_after_r2scan": {"lattice_angstrom": [[12.272, 0.0, 0.0], [0.0, 12.272, 0.0], [0.0, 0.0, 40.707]], "sites_fractional": [["Ga", 0.961, 0.9725, 0.3789], ["Ga", 0.2847, 0.2672, 0.3737], ["Ga", 0.027, 0.5057, 0.3817], ["Ga", 0.2327, 0.7078, 0.3794], ["Ga", 0.5363, 0.0252, 0.3796], ["Ga", 0.7169, 0.2499, 0.3824], ["Ga", 0.4657, 0.4899, 0.3783], ["Ga", 0.7683, 0.7625, 0.3727], ["Sb", 0.1282, 0.3704, 0.3387], ["Sb", 0.3866, 0.1184, 0.3406], ["Sb", 0.1236, 0.8707, 0.346], ["Sb", 0.3722, 0.6272, 0.3367], ["Sb", 0.615, 0.3804, 0.341], ["Sb", 0.8672, 0.1319, 0.342], ["Sb", 0.631, 0.881, 0.3372], ["Sb", 0.884, 0.6147, 0.3417], ["Ga", 0.9979, 0.2477, 0.3025], ["Ga", 0.2473, 0.9962, 0.3041], ["Ga", 0.0026, 0.7498, 0.3036], ["Ga", 0.2469, 0.4968, 0.3008], ["Ga", 0.5003, 0.2504, 0.3017], ["Ga", 0.7557, 0.0073, 0.3009], ["Ga", 0.502, 0.7543, 0.3012], ["Ga", 0.7499, 0.4982, 0.3031], ["Sb", 0.125, 0.125, 0.2638], ["Sb", 0.375, 0.375, 0.2638], ["Sb", 0.125, 0.625, 0.2638], ["Sb", 0.375, 0.875, 0.2638], ["Sb", 0.625, 0.125, 0.2638], ["Sb", 0.875, 0.375, 0.2638], ["Sb", 0.625, 0.625, 0.2638], ["Sb", 0.875, 0.875, 0.2638], ["Ga", 0.0, 0.0, 0.2261], ["Ga", 0.25, 0.25, 0.2261], ["Ga", 0.0, 0.5, 0.2261], ["Ga", 0.25, 0.75, 0.2261], ["Ga", 0.5, 0.0, 0.2261], ["Ga", 0.75, 0.25, 0.2261], ["Ga", 0.5, 0.5, 0.2261], ["Ga", 0.75, 0.75, 0.2261], ["Sb", 0.125, 0.375, 0.1884], ["Sb", 0.375, 0.125, 0.1884], ["Sb", 0.125, 0.875, 0.1884], ["Sb", 0.375, 0.625, 0.1884], ["Sb", 0.625, 0.375, 0.1884], ["Sb", 0.875, 0.125, 0.1884], ["Sb", 0.625, 0.875, 0.1884], ["Sb", 0.875, 0.625, 0.1884], ["Ga", 0.0, 0.25, 0.1507], ["Ga", 0.25, 0.0, 0.1507], ["Ga", 0.0, 0.75, 0.1507], ["Ga", 0.25, 0.5, 0.1507], ["Ga", 0.5, 0.25, 0.1507], ["Ga", 0.75, 0.0, 0.1507], ["Ga", 0.5, 0.75, 0.1507], ["Ga", 0.75, 0.5, 0.1507], ["Sb", 0.125, 0.125, 0.1131], ["Sb", 0.375, 0.375, 0.1131], ["Sb", 0.125, 0.625, 0.1131], ["Sb", 0.375, 0.875, 0.1131], ["Sb", 0.625, 0.125, 0.1131], ["Sb", 0.875, 0.375, 0.1131], ["Sb", 0.625, 0.625, 0.1131], ["Sb", 0.875, 0.875, 0.1131], ["Ga", 0.9936, 0.0074, 0.0743], ["Ga", 0.2437, 0.2524, 0.0765], ["Ga", 0.989, 0.5112, 0.0747], ["Ga", 0.2497, 0.7498, 0.0746], ["Ga", 0.5094, 0.995, 0.0762], ["Ga", 0.7476, 0.2494, 0.0747], ["Ga", 0.5052, 0.4992, 0.0744], ["Ga", 0.7439, 0.7507, 0.0738], ["Sb", 0.1215, 0.3846, 0.0393], ["Sb", 0.3761, 0.1201, 0.0431], ["Sb", 0.1176, 0.8764, 0.0375], ["Sb", 0.3871, 0.6314, 0.0372], ["Sb", 0.6252, 0.3694, 0.0348], ["Sb", 0.8634, 0.1266, 0.0343], ["Sb", 0.627, 0.8799, 0.0324], ["Sb", 0.8458, 0.6127, 0.034], ["Ga", 0.9711, 0.2819, 0.0018], ["Ga", 0.2865, 0.977, 0.0042], ["Ga", 0.9523, 0.7673, 0.0039], ["Ga", 0.2812, 0.4831, 0.0035], ["Ga", 0.4761, 0.2529, 0.0029], ["Ga", 0.7699, 0.9764, 0.9904], ["Ga", 0.4794, 0.7779, 0.9951], ["Ga", 0.7522, 0.4457, 0.9858], ["Ca", 0.8014, 0.8663, 0.7682], ["O", 0.2068, 0.6411, 0.5976], ["Ca", 0.4048, 0.7505, 0.7123], ["O", 0.3822, 0.6164, 0.518], ["O", 0.3707, 0.3665, 0.9909], ["Ca", 0.2518, 0.4676, 0.6161], ["O", 0.7556, 0.3365, 0.4166], ["Ca", 0.6012, 0.1752, 0.657], ["O", 0.0796, 0.6529, 0.8259], ["Ca", 0.6138, 0.886, 0.9126], ["O", 0.2098, 0.5387, 0.9672], ["O", 0.8124, 0.5514, 0.46], ["O", 0.7007, 0.1395, 0.7018], ["Ca", 0.2052, 0.6256, 0.5385], ["Ca", 0.7047, 0.3421, 0.6981], ["O", 0.4649, 0.0769, 0.6358], ["Ca", 0.0359, 0.9545, 0.7661], ["Ca", 0.1486, 0.3994, 0.4928], ["O", 0.6097, 0.0124, 0.8695], ["Ca", 0.7595, 0.1466, 0.7627], ["Ca", 0.8882, 0.3862, 0.4523], ["O", 0.5846, 0.7376, 0.8812], ["O", 0.2785, 0.0725, 0.8764], ["O", 0.1503, 0.9382, 0.4511], ["Ca", 0.4768, 0.3696, 0.9401], ["Ca", 0.0866, 0.02, 0.9607], ["Ca", 0.3551, 0.2253, 0.6482], ["Ca", 0.2747, 0.242, 0.5611], ["Ca", 0.6819, 0.6719, 0.8336], ["Ca", 0.3981, 0.6145, 0.7784], ["O", 0.9978, 0.04, 0.9121], ["Ca", 0.3864, 0.4694, 0.6891], ["O", 0.5468, 0.7031, 0.7948], ["Ca", 0.1248, 0.727, 0.7352], ["O", 0.6941, 0.7003, 0.4074], ["O", 0.3135, 0.4238, 0.4676], ["O", 0.552, 0.2966, 0.8959], ["Ca", 0.4472, 0.0931, 0.5206], ["Ca", 0.8862, 0.1324, 0.6977], ["O", 0.3602, 0.935, 0.8091], ["Ca", 0.2611, 0.4649, 0.9129], ["O", 0.4156, 0.539, 0.6396], ["Ca", 0.0414, 0.4025, 0.5641], ["O", 0.4647, 0.9081, 0.7324], ["O", 0.3208, 0.0555, 0.5585], ["Ca", 0.1186, 0.8422, 0.6657], ["O", 0.8969, 0.893, 0.9832], ["O", 0.8839, 0.022, 0.7431], ["Ca", 0.1826, 0.7259, 0.9754], ["O", 0.148, 0.9437, 0.6222], ["Ca", 0.9605, 0.5978, 0.784], ["O", 0.5177, 0.7526, 0.9528], ["O", 0.3564, 0.394, 0.3863], ["Ca", 0.0148, 0.2249, 0.7897], ["Ca", 0.6875, 0.5151, 0.4206], ["O", 0.2171, 0.8233, 0.5271], ["O", 0.2907, 0.7941, 0.876], ["O", 0.5322, 0.9366, 0.5308], ["Ca", 0.0849, 0.2925, 0.6732], ["O", 0.3425, 0.8468, 0.9877], ["Ca", 0.147, 0.1012, 0.7156], ["O", 0.0089, 0.6476, 0.5495], ["O", 0.0389, 0.2029, 0.9691], ["O", 0.8446, 0.1554, 0.8131], ["Ca", 0.4702, 0.4109, 0.8617], ["Ca", 0.0251, 0.5165, 0.9526], ["O", 0.1316, 0.6084, 0.3965], ["Ca", 0.0308, 0.8146, 0.5259], ["O", 0.0262, 0.4266, 0.4199], ["Ca", 0.2155, 0.064, 0.8205], ["Ca", 0.3725, 0.121, 0.9285], ["O", 0.2119, 0.429, 0.5454], ["O", 0.7866, 0.8373, 0.8223], ["O", 0.5039, 0.5556, 0.4175], ["Ca", 0.3836, 0.4368, 0.5217], ["O", 0.4711, 0.5836, 0.7278], ["O", 0.0846, 0.2235, 0.5712], ["Ca", 0.762, 0.0055, 0.4165], ["O", 0.1351, 0.9114, 0.7189], ["O", 0.435, 0.5273, 0.9053], ["O", 0.8893, 0.4026, 0.6829], ["O", 0.8609, 0.8638, 0.3931], ["O", 0.3654, 0.3256, 0.6034], ["O", 0.2015, 0.1461, 0.6637], ["Ca", 0.2196, 0.2525, 0.9757], ["Ca", 0.9563, 0.9413, 0.4656], ["Ca", 0.4241, 0.9681, 0.8627], ["O", 0.0243, 0.2341, 0.7235], ["O", 0.283, 0.3868, 0.8601], ["Ca", 0.9648, 0.803, 0.83], ["O", 0.1769, 0.0828, 0.7679], ["O", 0.6386, 0.1257, 0.3954], ["O", 0.9718, 0.3775, 0.5083], ["O", 0.2353, 0.2356, 0.415], ["O", 0.9633, 0.7606, 0.4765], ["Ca", 0.116, 0.1164, 0.434], ["Ca", 0.3318, 0.2325, 0.4659], ["O", 0.6895, 0.3226, 0.6384], ["Ca", 0.8795, 0.1479, 0.9398], ["O", 0.4575, 0.9697, 0.9177], ["O", 0.1056, 0.9178, 0.8215], ["Ca", 0.5235, 0.4035, 0.6248], ["Ca", 0.116, 0.7155, 0.4472], ["Ca", 0.2164, 0.4338, 0.4207], ["Ca", 0.5844, 0.6151, 0.922], ["O", 0.9684, 0.7798, 0.7623], ["Ca", 0.2354, 0.9034, 0.5765], ["O", 0.7532, 0.9156, 0.4617], ["Ca", 0.8687, 0.3415, 0.6328], ["O", 0.3152, 0.6, 0.8256], ["O", 0.2843, 0.2887, 0.9278], ["Ca", 0.1692, 0.4875, 0.8311], ["Ca", 0.3738, 0.6077, 0.4626], ["Ca", 0.9286, 0.1505, 0.8625], ["O", 0.0004, 0.805, 0.8817], ["O", 0.0068, 0.5774, 0.7281], ["Ca", 0.9593, 0.8395, 0.9307], ["Ca", 0.2036, 0.0036, 0.5016], ["O", 0.507, 0.204, 0.9619], ["O", 0.0864, 0.1918, 0.8389], ["Ca", 0.9553, 0.5786, 0.4996], ["Ca", 0.4224, 0.6688, 0.8645], ["Ca", 0.2039, 0.24, 0.8787], ["O", 0.3856, 0.8608, 0.603], ["O", 0.2848, 0.7478, 0.7595], ["O", 0.9501, 0.0487, 0.4188], ["Ca", 0.3348, 0.91, 0.439], ["Ca", 0.7129, 0.383, 0.8953], ["O", 0.6593, 0.9938, 0.7752], ["O", 0.2957, 0.7919, 0.6712], ["Ca", 0.0353, 0.5295, 0.6732], ["Ca", 0.513, 0.7459, 0.4121], ["O", 0.6786, 0.4699, 0.9474], ["O", 0.9986, 0.7068, 0.6642], ["Ca", 0.3494, 0.7015, 0.6257], ["O", 0.8892, 0.3849, 0.9771], ["Ca", 0.7241, 0.0075, 0.829], ["O", 0.0134, 0.4644, 0.6167], ["O", 0.153, 0.8583, 0.938], ["O", 0.6452, 0.4935, 0.8562], ["O", 0.7999, 0.2207, 0.8979], ["O", 0.0047, 0.6948, 0.9667], ["Ca", 0.0823, 0.1122, 0.6174], ["Ca", 0.7875, 0.4075, 0.8008], ["Ca", 0.236, 0.778, 0.8177], ["O", 0.7764, 0.5822, 0.787], ["Ca", 0.8894, 0.7151, 0.7106], ["O", 0.1347, 0.5844, 0.4832], ["Ca", 0.8007, 0.7379, 0.4517], ["O", 0.3725, 0.0432, 0.475], ["Ca", 0.5734, 0.9263, 0.4745], ["Ca", 0.5182, 0.881, 0.7862], ["O", 0.0939, 0.5249, 0.9036], ["Ca", 0.1239, 0.6821, 0.8809], ["O", 0.153, 0.1938, 0.4847], ["Ca", 0.1345, 0.9408, 0.8835], ["O", 0.3961, 0.2612, 0.5181], ["Ca", 0.3248, 0.9613, 0.6477], ["O", 0.0179, 0.9974, 0.5149], ["Ca", 0.6293, 0.138, 0.9102], ["Ca", 0.6427, 0.6374, 0.7518], ["O", 0.2557, 0.0702, 0.9696], ["Ca", 0.3482, 0.8413, 0.9297], ["O", 0.2989, 0.7345, 0.4193], ["O", 0.9544, 0.185, 0.6486], ["Ca", 0.6338, 0.9616, 0.7203], ["O", 0.4891, 0.3196, 0.6743], ["O", 0.5084, 0.937, 0.4147], ["O", 0.7682, 0.3321, 0.7503], ["O", 0.2055, 0.4322, 0.6708], ["Ca", 0.0294, 0.6447, 0.6042], ["Ca", 0.0173, 0.1804, 0.5217], ["O", 0.7377, 0.0185, 0.9483], ["Ca", 0.482, 0.9891, 0.585], ["Ca", 0.2967, 0.937, 0.7549], ["Ca", 0.9392, 0.3969, 0.7357], ["Ca", 0.4123, 0.7932, 0.5207], ["O", 0.9741, 0.4085, 0.7921], ["O", 0.4643, 0.7823, 0.4664], ["O", 0.7203, 0.7827, 0.7254]]}, "definitions": "The barrier for holes is the channel's valence edge less the insulator's, and that for electrons is the insulator's conduction edge less the channel's. By our own rule, the glass's valence edge passes over one filled level for every 20 anions, which in oxides usually puts it 0.2 to 0.7 eV under the highest, and with nitrogen can put it further. Its conduction edge passes over up to as many empty levels that are spread over fewer than ten atoms.", "run_times": ["r²SCAN and HSE06 on the channel's crystal in our DFT code (8 atoms): 64 s on 16 vCPUs (AMD EPYC).", "melt, quench and vibrations of the glass with PET-MAD, 6 runs (112 atoms): 1,870 to 2,284 s each on 4 vCPUs (AMD EPYC).", "r²SCAN relaxation of the glass in our DFT code, 6 runs (112 atoms): 133 to 741 s each on 16 vCPUs (AMD EPYC).", "levels of the glass in our DFT code, once with HSE06 and twice with dielectric-dependent PBE0, 6 runs (112 atoms): 326 to 710 s each on 16 vCPUs (AMD EPYC, Intel Xeon).", "melt and quench of the insulator on the channel with PET-MAD, 10 runs (268 atoms): 1,091 to 1,712 s each on 16 vCPUs (AMD EPYC).", "r²SCAN relaxation of the stack in our DFT code, 10 runs (268 atoms): 513 to 1,572 s each on 16 vCPUs (AMD EPYC, Intel Xeon)."]}